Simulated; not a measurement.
{"formula": "HgGa2Se2", "space_group": "R-3m", "property": "band gap", "method": {"name": "HSE06, without phonons or spin–orbit coupling, but for the values that name the coupling", "program": "dft", "known_error": "In our tests on 150 semiconductors to which it gave 1 to 4 eV, HSE06 missed the measured gap by 0.3 eV on average, and was up to about 1 eV too narrow in ionic ones."}, "notes": ["The change that spin–orbit coupling makes to the gap is from HSE06 made self-consistent with it.", "In our tests on 16 gaps under 4 eV, HSE06 with the coupling was 0.2 eV narrower than measured on average, and it can be 1 eV narrower in an ionic crystal.", "Coordinates of k are in the reciprocal axes of the conventional cell."], "structure": {"cell": {"a": 3.741, "c": 32.622}, "sites": [["Hg", "3a", 0, 0, 0], ["Ga", "6c", 0, 0, 0.4628], ["Se", "6c", 0, 0, 0.2396]], "relaxed_in": "r²SCAN+rVV10", "starting_structure": "a calculated one from the Alexandria database"}, "values": {"band_gap_eV": 1.79, "gap_type": "indirect", "valence_top_at": "Γ", "conduction_bottom_at": "zone-boundary point k = (0, 0.5, 1)", "least_direct_gap_eV": 1.85, "least_direct_gap_at": "Γ", "band_gap_with_spin_orbit_eV": 1.7, "least_direct_gap_with_spin_orbit_eV": 1.81}, "ground_state": {"method": "r²SCAN+rVV10", "program": "dft", "energy_above_hull_meV_per_atom": 48, "band_gap_eV": 1.44, "band_gap_with_spin_orbit_eV": 1.36, "magnetic_order": "none"}, "notes_on_the_results": {"notes": ["The remaining notes are on the crystal's structure and ground state.", "The crystal's relaxation began in space group C2/m with 5 atoms in the primitive cell, and ended within 0.03 Å of the higher symmetry of space group R-3m."]}, "run_times": {"this_property": ["HSE06 single point with band energies, 2 runs (5 atoms): 21 s (30 k-points, bands at 1 k-point) and 1.8 min (120 k-points, bands at 2 k-points) on 16 vCPUs.", "HSE06+SOC single point with band energies (5 atoms, 30 k-points, bands at 1 k-point): 2.1 min on 16 vCPUs (Intel Xeon).", "Together these used 67 vCPU-minutes."]}}